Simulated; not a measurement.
{"formula": "ScHfNiCu", "space_group": "F-43m", "property": "plasma frequency and Fermi velocity", "method": {"name": "r²SCAN", "program": "The DFT code and BoltzTraP2 26.3.1", "known_error": "In our tests on 28 metals, its plasma frequencies missed the measured ones by 13% in the median and were mostly too high, most of all in the magnets Fe and FeSn, at 1.7 and 2.6 times the measured."}, "notes": ["BoltzTraP2 interpolated the bands from 256 irreducible k-points. The sums over the Fermi surface are at 300 K, without spin–orbit coupling. The plasma frequency is Drude's, unscreened. All electrons are taken to have one mean free path λ, which isn't calculated. Correlations that make electrons heavier are left out."], "structure": {"cell": {"a": 6.378}, "sites": [["Sc", "4a", 0, 0, 0], ["Hf", "4b", 0.5, 0.5, 0.5], ["Ni", "4c", 0.25, 0.25, 0.25], ["Cu", "4d", 0.75, 0.75, 0.75]], "relaxed_in": "r²SCAN", "starting_structure": "a calculated one from the Open Quantum Materials Database"}, "values": {"plasma_frequency_eV": 4.18, "rms_fermi_velocity_1e5_m_per_s": 4.25, "resistivity_times_mean_free_path_1e-16_ohm_m2": 12.5}, "ground_state": {"method": "r²SCAN", "program": "dft", "energy_above_hull_meV_per_atom": 85, "magnetic_order": "none"}, "notes_on_the_results": {"notes": ["On their own k-mesh, these sums have 0.60 states per eV and atom at the Fermi level."]}, "run_times": {"this_property": ["r²SCAN single point with band energies, 5 runs (4 atoms, 9×9×9 k-mesh): from 6 s (bands at 47 k-points) to 19 s (bands at 320 k-points) on 4 vCPUs, summing to 65 s.", "BoltzTraP2, band interpolation and Boltzmann transport, 3 runs (4 atoms, 4 bands): from 6 s (47 irreducible k-points) to 8 s (256 irreducible k-points) on 4 vCPUs (AMD EPYC), summing to 20 s.", "Together these used 5.7 vCPU-minutes."]}}